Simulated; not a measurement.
{"formula": "KSiF6", "space_group": "R-3m", "property": "band gap", "method": {"name": "HSE06, without phonons or spin–orbit coupling", "program": "dft", "known_error": "We have no test on such magnets, and in our tests on 44 magnetic insulators of 3d metals HSE06 missed the measured gap by 0.7 eV on average."}, "notes": ["Coordinates of k are in the reciprocal axes of the conventional cell.", "The remaining notes are on the crystal's structure and ground state.", "r²SCAN can give a metal moments that are too large, or that the real one lacks, and can choose the wrong order."], "caution": "The crystal's structure or ground state is in some doubt; see the notes after the results.", "values": {"band_gap_eV": 0.42, "gap_type": "direct", "valence_top_at": "zone-boundary point k = (0, 1, 0.5)", "conduction_bottom_at": "zone-boundary point k = (0, 1, 0.5)", "least_direct_gap_eV": 0.42, "sizes_of_the_largest_moments_within_atomic_spheres_μB": {"F": 0.16}}, "structure": {"cell": {"a": 7.185, "c": 7.133}, "sites": [["K", "3a", 0, 0, 0], ["Si", "3b", 0, 0, 0.5], ["F", "18h", 0.1097, 0.8903, 0.6378]], "relaxed_in": "r²SCAN", "starting_structure": "a calculated one from the Alexandria database"}, "ground_state": {"method": "r²SCAN", "program": "dft", "energy_above_hull_meV_per_atom": 69, "band_gap_eV": 0.0, "magnetic_order": "ferromagnetic", "kind_of_order_is_decided_in_this_method": false}, "notes_on_the_results": {"notes": ["Both edges belong to the minority spin.", "The remaining notes are on the crystal's structure and ground state.", "The magnetic order is undecided, since the lowest states are too close to rank with confidence.", "The crystal's carriers and moments are those of holes in its anions' p bands. A functional without exact exchange spreads such holes too far, and so can a hybrid on the same symmetric structure. A real crystal would probably trap them, on single anions or in bonds between two, and not be a magnetic metal."]}, "run_times": {"this_property": ["HSE06 single point with band energies, 2 runs (8 atoms, 175 k-points, spin-polarised): 29 s (bands at 3 k-points) and 36 s (bands at 6 k-points) on 16 vCPUs (Intel Xeon)."]}}